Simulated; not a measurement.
{"material": "amorphous Ga₀.₉Zn₀.₁O₁.₄₅ on InGaAs₂", "family": "amorphous insulators on silicon, germanium and other cubic channels", "design": {"channel": "InGaAs2", "host": "Ga", "guest": "Zn", "share": 0.1, "nitrogen": 0}, "what": "one cell of amorphous Ga₀.₉Zn₀.₁O₁.₄₅", "formula": "Ga46Zn5O74", "method": "Quenched from the melt with the learned potential PET-MAD, which also gave the vibrations, and relaxed with its cell in r²SCAN (our DFT code). The gap with vibrations is from one snapshot, so its difference from the gap at rest is noisy. A gap is at Γ. It passes over one filled level for every 20 anions, and up to as many empty ones that are spread over fewer than ten atoms. The optical permittivity is from r²SCAN in VASP.", "check_against_measurements": {"summary": "This method failed its check, against internal photoemission from one group on 12 channels and photoemission from seven groups on silicon. Between channels, a change in the insulator's conduction edge over the channel's valence edge was 0.68 eV off (root mean square), where 0.5 was allowed and predicting no change gives 0.70. A change of insulator was 0.69 eV off for electrons, against 0.64, and 0.87 for holes, against 0.92. Without silica, both were about twice as far off as predicting no change. Against internal photoemission, the conduction edges of insulators other than silica lay 0.5 eV too low on silicon, on average, and 0.5 eV too high on germanium. Barriers for holes were 0.7 eV too high on average, and Al₂O₃'s and HfO₂'s on silicon 0.9 to 2.3 eV too high. Nine of the alloy channels weren't compared, SiGe among them. The channel's gap, which the barrier for electrons subtracts, is unchecked, as are the density, the permittivity and the bonds.", "properties": {}}, "caveats": ["By our own rule, a cell is partly crystallised if its cations' strongest Bragg peak is over half a perfect crystal's. Glassy ones have 0.15 to 0.4 of it, and some lie between.", "The hybrid's gaps of these glasses can miss those of real films by about 2 eV either way. Silica's is 9.9 eV against a measured 8.9 (Afanas'ev and Stesmans, 2000)."], "quench_ps": 14.4, "partly_crystallised": false, "density_g_cm3": 5.215, "optical_permittivity_zz": 3.571, "gap_ev": {"r2scan": 2.392, "hse06": 3.618, "dielectric_dependent_pbe0": 4.656, "dielectric_dependent_pbe0_with_vibrations": 4.488}, "cations": {"Ga": {"anions_around": 4.63, "median_bond_angstrom": 1.89}, "Zn": {"anions_around": 4.2, "median_bond_angstrom": 1.97}}, "largest_force_left_ev_angstrom": 0.058, "structure_from_learned_potential": {"lattice_angstrom": [[11.552, 0.0, 0.0], [0.0, 11.552, 0.0], [0.0, 0.0, 11.552]], "sites_fractional": [["O", 0.2707, 0.5601, 0.0622], ["O", 0.3015, 0.4122, 0.3108], ["Ga", 0.6986, 0.2302, 0.7635], ["O", 0.4176, 0.8385, 0.0197], ["Ga", 0.5214, 0.8526, 0.4774], ["O", 0.1851, 0.7731, 0.1086], ["O", 0.7098, 0.561, 0.5423], ["Ga", 0.7504, 0.158, 0.5141], ["Ga", 0.3731, 0.6383, 0.5998], ["O", 0.4411, 0.6079, 0.9449], ["O", 0.3931, 0.9416, 0.4953], ["O", 0.2903, 0.1244, 0.4027], ["Ga", 0.6252, 0.4493, 0.4676], ["Ga", 0.7941, 0.8813, 0.5381], ["O", 0.0238, 0.7181, 0.3026], ["Ga", 0.5185, 0.1489, 0.8791], ["O", 0.253, 0.0173, 0.6497], ["Zn", 0.2545, 0.1203, 0.0163], ["O", 0.67, 0.2967, 0.4695], ["Ga", 0.8713, 0.5859, 0.5055], ["O", 0.8297, 0.4349, 0.1206], ["O", 0.794, 0.8803, 0.3544], ["O", 0.9156, 0.5021, 0.3761], ["Ga", 0.0389, 0.7755, 0.5217], ["O", 0.7327, 0.0126, 0.1242], ["O", 0.6592, 0.2541, 0.1434], ["Ga", 0.7506, 0.5267, 0.7069], ["O", 0.2277, 0.6553, 0.3324], ["O", 0.4874, 0.2709, 0.2895], ["O", 0.7477, 0.7901, 0.9491], ["O", 0.2713, 0.5198, 0.5792], ["Ga", 0.9368, 0.9002, 0.7881], ["Ga", 0.9538, 0.1367, 0.8988], ["O", 0.8794, 0.7482, 0.5099], ["O", 0.0575, 0.6182, 0.5133], ["O", 0.6644, 0.4393, 0.2987], ["Ga", 0.3142, 0.4079, 0.4714], ["Ga", 0.7514, 0.6355, 0.9373], ["O", 0.3582, 0.8373, 0.2741], ["O", 0.125, 0.4164, 0.4665], ["Ga", 0.1715, 0.8137, 0.2759], ["O", 0.0764, 0.2259, 0.2964], ["Ga", 0.12, 0.5285, 0.0814], ["Zn", 0.4116, 0.3674, 0.7176], ["O", 0.7954, 0.8804, 0.7148], ["O", 0.522, 0.9996, 0.8209], ["Ga", 0.4335, 0.2197, 0.1463], ["O", 0.2749, 0.0028, 0.8945], ["Ga", 0.3819, 0.6851, 0.3272], ["O", 0.7401, 0.3702, 0.6983], ["Ga", 0.5103, 0.6458, 0.8093], ["O", 0.8674, 0.0226, 0.5223], ["Ga", 0.3972, 0.8937, 0.8648], ["Ga", 0.2588, 0.8904, 0.5581], ["O", 0.8757, 0.233, 0.7989], ["O", 0.9011, 0.1933, 0.0419], ["O", 0.6384, 0.8689, 0.5763], ["O", 0.4234, 0.1645, 0.9983], ["O", 0.0185, 0.0477, 0.7475], ["O", 0.3098, 0.3873, 0.8633], ["O", 0.8517, 0.5333, 0.8631], ["Ga", 0.164, 0.3185, 0.8404], ["Ga", 0.0446, 0.7831, 0.0366], ["O", 0.09, 0.4593, 0.2186], ["O", 0.9057, 0.2448, 0.5568], ["O", 0.692, 0.114, 0.6543], ["Ga", 0.141, 0.0846, 0.3462], ["Ga", 0.8083, 0.9058, 0.0309], ["O", 0.0433, 0.8218, 0.8831], ["O", 0.4673, 0.3955, 0.1006], ["O", 0.1141, 0.1759, 0.9182], ["Ga", 0.6479, 0.2602, 0.3087], ["Zn", 0.6529, 0.4147, 0.0921], ["O", 0.1466, 0.8651, 0.4478], ["Ga", 0.4602, 0.4385, 0.269], ["Ga", 0.3788, 0.4655, 0.9846], ["Ga", 0.8799, 0.7762, 0.2703], ["O", 0.2118, 0.2145, 0.7233], ["O", 0.3566, 0.2908, 0.5685], ["O", 0.6774, 0.1628, 0.9138], ["O", 0.0599, 0.3914, 0.7326], ["Zn", 0.0198, 0.293, 0.4399], ["O", 0.5035, 0.7998, 0.7689], ["O", 0.1021, 0.1335, 0.5064], ["Ga", 0.1538, 0.756, 0.7693], ["Ga", 0.3121, 0.7126, 0.0111], ["O", 0.4623, 0.5471, 0.6946], ["Ga", 0.4047, 0.0255, 0.3542], ["Ga", 0.811, 0.5041, 0.2576], ["O", 0.5335, 0.271, 0.7797], ["O", 0.5578, 0.9612, 0.3636], ["O", 0.2687, 0.7545, 0.6384], ["Ga", 0.6323, 0.9082, 0.7372], ["O", 0.6659, 0.6199, 0.7995], ["O", 0.1105, 0.6017, 0.7623], ["O", 0.4294, 0.0511, 0.1969], ["O", 0.4525, 0.7071, 0.4728], ["O", 0.2817, 0.7673, 0.863], ["O", 0.7282, 0.1253, 0.3509], ["O", 0.9212, 0.8383, 0.1239], ["O", 0.4711, 0.4698, 0.4355], ["Ga", 0.1872, 0.3254, 0.241], ["Ga", 0.0082, 0.5388, 0.8657], ["Ga", 0.9789, 0.0991, 0.6012], ["O", 0.8849, 0.9917, 0.9188], ["Ga", 0.6217, 0.6752, 0.1746], ["O", 0.2673, 0.2391, 0.1363], ["O", 0.6029, 0.8305, 0.1829], ["O", 0.6564, 0.578, 0.0526], ["O", 0.9052, 0.5099, 0.6418], ["O", 0.1367, 0.9691, 0.2446], ["O", 0.0175, 0.625, 0.0108], ["O", 0.0739, 0.4146, 0.9635], ["Ga", 0.4595, 0.8968, 0.1588], ["Ga", 0.7472, 0.1583, 0.0562], ["O", 0.0467, 0.8339, 0.67], ["Zn", 0.9445, 0.3485, 0.0522], ["Ga", 0.2587, 0.1631, 0.5701], ["Ga", 0.9055, 0.346, 0.6882], ["Ga", 0.6951, 0.9789, 0.2807], ["Ga", 0.0896, 0.5603, 0.3588], ["Ga", 0.1816, 0.0705, 0.786], ["Ga", 0.114, 0.5076, 0.6207], ["O", 0.7681, 0.6591, 0.2502], ["O", 0.4847, 0.6044, 0.2351]]}, "structure_after_r2scan": {"lattice_angstrom": [[11.38, -0.304, 0.139], [-0.304, 11.645, 0.02], [0.139, 0.02, 11.347]], "sites_fractional": [["O", 0.2724, 0.5646, 0.0556], ["O", 0.3037, 0.4033, 0.3105], ["Ga", 0.6847, 0.2275, 0.75], ["O", 0.4283, 0.8394, 0.0216], ["Ga", 0.5335, 0.8626, 0.4193], ["O", 0.1791, 0.772, 0.0929], ["O", 0.7183, 0.5409, 0.56], ["Ga", 0.7584, 0.1617, 0.5084], ["Ga", 0.372, 0.6527, 0.5876], ["O", 0.4523, 0.613, 0.9418], ["O", 0.4061, 0.9471, 0.4569], ["O", 0.2932, 0.1354, 0.4214], ["Ga", 0.622, 0.4398, 0.4783], ["Ga", 0.7944, 0.8829, 0.5298], ["O", 0.0328, 0.7704, 0.3139], ["Ga", 0.4998, 0.1521, 0.8655], ["O", 0.2721, 0.021, 0.656], ["Zn", 0.2334, 0.0852, 0.0566], ["O", 0.6515, 0.2861, 0.4817], ["Ga", 0.876, 0.5891, 0.5081], ["O", 0.8282, 0.4214, 0.124], ["O", 0.7983, 0.9019, 0.3473], ["O", 0.9117, 0.5188, 0.364], ["Ga", 0.0442, 0.7853, 0.4902], ["O", 0.7245, 0.013, 0.1208], ["O", 0.6411, 0.2408, 0.1372], ["Ga", 0.7722, 0.5212, 0.726], ["O", 0.2006, 0.6137, 0.2923], ["O", 0.4861, 0.2467, 0.3007], ["O", 0.7022, 0.7703, 0.0231], ["O", 0.2618, 0.5371, 0.5599], ["Ga", 0.9342, 0.8832, 0.7751], ["Ga", 0.957, 0.1183, 0.9016], ["O", 0.8735, 0.7504, 0.4867], ["O", 0.0579, 0.6241, 0.505], ["O", 0.6594, 0.433, 0.3029], ["Ga", 0.3092, 0.4128, 0.4734], ["Ga", 0.7403, 0.6323, 0.9501], ["O", 0.3262, 0.8165, 0.2598], ["O", 0.1161, 0.4057, 0.4699], ["Ga", 0.1683, 0.8464, 0.2427], ["O", 0.0806, 0.2026, 0.3036], ["Ga", 0.1402, 0.5678, 0.1422], ["Zn", 0.406, 0.38, 0.7232], ["O", 0.7867, 0.8788, 0.7045], ["O", 0.4998, 0.0119, 0.7912], ["Ga", 0.439, 0.2152, 0.14], ["O", 0.2674, 0.9838, 0.9157], ["Ga", 0.3598, 0.6732, 0.3123], ["O", 0.771, 0.3641, 0.7533], ["Ga", 0.5175, 0.6554, 0.7981], ["O", 0.8691, 0.0306, 0.5274], ["Ga", 0.3977, 0.897, 0.8628], ["Ga", 0.2765, 0.9096, 0.5462], ["O", 0.9076, 0.1867, 0.7617], ["O", 0.8896, 0.1965, 0.0275], ["O", 0.6312, 0.8687, 0.5473], ["O", 0.4194, 0.1487, 0.9976], ["O", 0.0361, 0.0177, 0.7564], ["O", 0.3146, 0.3914, 0.8722], ["O", 0.8638, 0.5661, 0.8701], ["Ga", 0.1647, 0.3119, 0.8518], ["Ga", 0.0338, 0.7719, 0.0288], ["O", 0.0818, 0.4268, 0.2078], ["O", 0.8895, 0.26, 0.5491], ["O", 0.6794, 0.1051, 0.6467], ["Ga", 0.153, 0.0717, 0.361], ["Ga", 0.7987, 0.9, 0.0376], ["O", 0.0261, 0.7938, 0.8726], ["O", 0.4682, 0.39, 0.1059], ["O", 0.1133, 0.1588, 0.9346], ["Ga", 0.6514, 0.2633, 0.3107], ["Zn", 0.6563, 0.3999, 0.0869], ["O", 0.1504, 0.9126, 0.4415], ["Ga", 0.4652, 0.442, 0.27], ["Ga", 0.3849, 0.4706, 0.9916], ["Ga", 0.8775, 0.7865, 0.2787], ["O", 0.2359, 0.2066, 0.7515], ["O", 0.3486, 0.3073, 0.5787], ["O", 0.6669, 0.1559, 0.8983], ["O", 0.0801, 0.3714, 0.7145], ["Zn", 0.0184, 0.2689, 0.4416], ["O", 0.5174, 0.8093, 0.7712], ["O", 0.0987, 0.1435, 0.5345], ["Ga", 0.1517, 0.7521, 0.7543], ["Ga", 0.3218, 0.7109, 0.9978], ["O", 0.4551, 0.562, 0.6849], ["Ga", 0.4369, 0.0867, 0.364], ["Ga", 0.8025, 0.5142, 0.2459], ["O", 0.5302, 0.278, 0.7685], ["O", 0.5905, 0.0273, 0.3735], ["O", 0.2668, 0.768, 0.6208], ["Ga", 0.6213, 0.9341, 0.7037], ["O", 0.6688, 0.6108, 0.8061], ["O", 0.1156, 0.595, 0.7717], ["O", 0.4232, 0.0483, 0.2041], ["O", 0.4388, 0.7144, 0.449], ["O", 0.2847, 0.7654, 0.8508], ["O", 0.7768, 0.1672, 0.3368], ["O", 0.9194, 0.8376, 0.121], ["O", 0.4732, 0.47, 0.4364], ["Ga", 0.1884, 0.3102, 0.2395], ["Ga", 0.019, 0.539, 0.8964], ["Ga", 0.9713, 0.1015, 0.6323], ["O", 0.8741, 0.9722, 0.9137], ["Ga", 0.6188, 0.689, 0.1704], ["O", 0.2728, 0.2315, 0.1367], ["O", 0.565, 0.8255, 0.2479], ["O", 0.657, 0.5617, 0.0712], ["O", 0.9204, 0.505, 0.6412], ["O", 0.1615, 0.9998, 0.2127], ["O", 0.0186, 0.6108, 0.0475], ["O", 0.0632, 0.3984, 0.9488], ["Ga", 0.4432, 0.8996, 0.1692], ["Ga", 0.7342, 0.1561, 0.0416], ["O", 0.037, 0.8137, 0.6539], ["Zn", 0.9633, 0.3425, 0.0804], ["Ga", 0.2565, 0.171, 0.588], ["Ga", 0.9222, 0.3365, 0.6907], ["Ga", 0.7254, 0.0212, 0.2842], ["Ga", 0.081, 0.5242, 0.3723], ["Ga", 0.1928, 0.0602, 0.8033], ["Ga", 0.107, 0.5112, 0.6267], ["O", 0.7627, 0.6675, 0.2545], ["O", 0.4745, 0.602, 0.225]]}, "run_times": ["r²SCAN and HSE06 on the channel's crystal in our DFT code (8 atoms): 279 s on 16 vCPUs (AMD EPYC).", "melt, quench and vibrations of the glass with PET-MAD, 6 runs (125 atoms): 3,439 to 6,053 s each on 4 vCPUs (AMD EPYC).", "r²SCAN relaxation of the glass in our DFT code, 6 runs (125 atoms): 181 to 2,548 s each on 16 vCPUs (AMD EPYC, Intel Xeon).", "levels of the glass in our DFT code, once with HSE06 and twice with dielectric-dependent PBE0, 6 runs (125 atoms): 420 to 865 s each on 16 vCPUs (AMD EPYC, Intel Xeon).", "melt and quench of the insulator on the channel with PET-MAD, 10 runs (274 atoms): 1,322 to 1,615 s each on 16 vCPUs (AMD EPYC).", "r²SCAN relaxation of the stack in our DFT code, 10 runs (274 atoms): 302 to 954 s each on 16 vCPUs (AMD EPYC, Intel Xeon)."]}